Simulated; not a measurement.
{"formula": "OsS2", "space_group": "Pa-3", "property": "an insulator's quasiparticle gap, as photoemission measures it", "method": {"name": "G₀W₀, starting from the crystal as relaxed in r²SCAN", "program": "dft", "settings": {"start": "r²SCAN"}, "as_run": ["G₀W₀ from r²SCAN, by the DFT code, on the structure that r²SCAN relaxed in the DFT code, with the screening's full dependence on frequency and without spin–orbit coupling or phonons."], "by_quantity": ["band gap, least direct gap: G₀W₀ from r²SCAN"], "in_general": "One step of many-body perturbation theory corrects a starting functional's band edges for screened exchange and correlation. Excitons, phonons and spin–orbit coupling, which usually lower absorption edges, are left out. Started from r²SCAN it averaged 0.1 eV above 24 simple solids' measured gaps, and started from HSE06 0.3, scattering by 0.2. From r²SCAN, shallow filled d levels left gaps too narrow, by 1.4 eV in CuCl and 0.5 in ZnO, probably partly because our basis is incomplete. The DFT code calculates the quasiparticle levels. Our own scripts extrapolate them in plane waves and k-points, interpolate the corrections onto the crystal's denser bands, and for heavy atoms may estimate spin–orbit coupling from its effect in r²SCAN."}, "notes": ["G₀W₀ from r²SCAN, by the DFT code, on the structure that r²SCAN relaxed in the DFT code, with the screening's full dependence on frequency and without spin–orbit coupling or phonons."], "caution": "Some of these results are doubtful; see the notes after them.", "values": {"band_gap_by_G₀W₀_from_r²SCAN_in_eV": 0.47, "least_direct_gap_by_G₀W₀_from_r²SCAN_in_eV": 0.8, "excess_of_the_least_direct_gap_over_the_band_gap_by_G₀W₀_from_r²SCAN_in_eV": 0.33}, "structure": {"cell": {"a": 5.638}, "sites": [["Os", "4a", 0, 0, 0], ["S", "8c", 0.385, 0.385, 0.385]], "relaxed_in": "r²SCAN", "starting_structure": "a measured one from the Crystallography Open Database"}, "notes_on_the_results": {"notes": ["Band gap by G₀W₀: 0.47 eV, indirect, from a point near k = (0.45, 0, 0) to Γ. The least direct gap is 0.80 eV, at Γ. Here k is in the reciprocal axes of the conventional cell.", "In r²SCAN, G₀W₀'s two edge states lie 0.15 eV apart. With bare exact exchange in place of r²SCAN's exchange and correlation they would lie 5.4 eV apart, so screening takes back 4.9 eV. The quasiparticles' weights Z are 0.76 at the top and 0.79 at the bottom.", "Convergence: 54 k-points, with the screening and the empty bands cut off at 100 eV, give an unconverged 0.14 eV. Extrapolating the mesh, from 32 and 54 points, changes that by +0.01 eV. Extrapolating the basis, by runs with harder PAW files and cutoffs of up to 260 eV on a coarser mesh, and by a remainder that is fitted to higher cutoffs in small cells, changes it by +0.31 eV. The numerical error is about ±0.08 eV, mostly from the basis.", "So narrow a gap in r²SCAN screens too strongly, and one step of GW from it is unreliable. Spin–orbit coupling narrows r²SCAN's gap by 0.07 eV, and with its effect on each edge G₀W₀ would give about 0.41 eV."], "on_the_method": {"caveats": ["So narrow a gap in r²SCAN screens too strongly, and one step of GW from it is unreliable.", "The numerical error is about ±0.08 eV, mostly from the basis."], "uncertainty_of_the_calculation": {"band gap": "0.08 eV"}}}, "run_times": {"this_calculation": ["G₀W₀@r²SCAN quasiparticle energies with their ground state, 6 runs (12 atoms): from 29 s (4 k-points, 494 bands, 105 eV screening cutoff) to 6.1 min (54 k-points, 463 bands, 100 eV screening cutoff) on 4 vCPUs, summing to 17 min.", "r²SCAN single point with band energies, 3 runs (12 atoms): from 4 s (128 k-points, bands at 8 k-points) to 5 s (5×5×5 k-mesh, bands at 8 k-points) on 4 vCPUs, summing to 14 s.", "r²SCAN+SOC single point with band energies (12 atoms, 5×5×5 k-mesh, with a search for the band edges over many further k-points): 6 s on one H100 GPU.", "r²SCAN+SOC single point with band energies (12 atoms, 5×5×5 k-mesh, bands at 8 k-points): 11 s on 16 vCPUs (AMD EPYC).", "Together these used 72 vCPU-minutes and 6 s of an H100."]}}